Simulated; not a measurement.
{"formula": "CaSnF6", "space_group": "Fm-3m", "property": "infrared spectrum", "method": {"name": "r²SCAN, from the harmonic vibrations at Γ and the Born charges", "program": "dft", "known_error": "In our tests of r²SCAN on 200 measured infrared and Raman lines of 41 crystals, half of the frequencies were within 1.6% and nine in ten within 7%, soft ones worst, but no intensity was compared with a measurement."}, "notes": ["By symmetry, the optical modes are A1g + Eg + T2g, seen in Raman spectra alone; 3T1u, seen in infrared spectra alone; and T1g + T2u, seen in neither.", "The lines are at their harmonic, transverse frequencies, and a negative one is imaginary. Stability away from Γ wasn't calculated. Intensities are areas, averaged over directions and for a mole of the formula as it's written. A relative one has the largest as 100, and is null where symmetry forbids the line. Only the main shares of the kinetic energy are given. A line with no motion named may still stretch bonds.", "The values leave out spin–orbit coupling.", "The remaining notes are on the crystal's structure and ground state.", "The gap of a halide in r²SCAN is typically 25 to 35% too narrow, by our tests."], "caution": "Some of these results are doubtful; see the notes after them.", "values": {"infrared_active_lines": 3, "strongest_line_cm-1": 568, "its_intensity_km_per_mol": 1300, "total_intensity_km_per_mol": 2012, "highest_polar_longitudinal_frequency_cm-1": 643, "lines": [{"frequency_cm-1": -24, "symmetry": "T1g", "relative_intensity": null, "raman_active": false, "kinetic_energy": "F 100%", "motion": "turns SnF₆ groups"}, {"frequency_cm-1": 137, "symmetry": "T2u", "relative_intensity": null, "raman_active": false, "kinetic_energy": "F 100%", "motion": "bends SnF₆ groups"}, {"frequency_cm-1": 190, "symmetry": "T1u", "relative_intensity": 53, "raman_active": false, "kinetic_energy": "F 65%, Ca 28%", "motion": "bends SnF₆ groups"}, {"frequency_cm-1": 232, "symmetry": "T2g", "relative_intensity": null, "raman_active": true, "kinetic_energy": "F 100%", "motion": "bends SnF₆ groups"}, {"frequency_cm-1": 283, "symmetry": "T1u", "relative_intensity": 2, "raman_active": false, "kinetic_energy": "Ca 57%, Sn 34%"}, {"frequency_cm-1": 493, "symmetry": "Eg", "relative_intensity": null, "raman_active": true, "kinetic_energy": "F 100%", "motion": "stretches Sn–F antisymmetrically"}, {"frequency_cm-1": 568, "symmetry": "T1u", "relative_intensity": 100, "raman_active": false, "kinetic_energy": "F 84%, Sn 15%", "motion": "stretches Sn–F antisymmetrically"}, {"frequency_cm-1": 629, "symmetry": "A1g", "relative_intensity": null, "raman_active": true, "kinetic_energy": "F 100%", "motion": "stretches Sn–F symmetrically"}]}, "structure": {"cell": {"a": 8.427}, "sites": [["Ca", "4a", 0, 0, 0], ["Sn", "4b", 0.5, 0.5, 0.5], ["F", "24e", 0.2664, 0, 0]], "relaxed_in": "r²SCAN", "starting_structure": "a calculated one from the Materials Project"}, "ground_state": {"method": "r²SCAN", "program": "dft", "energy_above_hull_meV_per_atom": 0, "magnetic_order": "none"}, "notes_on_the_results": {"notes": ["The Born charges, as means over directions and each element's atoms, are 2.49 for Ca, 3.67 for Sn and −1.03 for F. A flat surface's strongest phonon polariton, at which the permittivity is −1, lies at 616 cm⁻¹.", "The lowest vibration at Γ, at 24i cm⁻¹, is too near zero to tell whether the crystal would distort."]}, "run_times": {"this_property": ["r²SCAN DFPT Γ-point phonons, permittivity and Born charges with their ground state (8 atoms, 4×4×4 k-mesh): 64 s on 4 vCPUs (AMD EPYC)."]}}